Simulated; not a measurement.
{"material": "amorphous SiO₂/largely crystalline HfO₂ with an oxide layer of 50% Lu and 50% Mo", "family": "dipole layers between amorphous silica and largely crystalline hafnia", "design": {"dopant": "Lu", "codopant": "Mo", "share": 50}, "added_cations_1e14_per_cm2": {"Lu": 3.63, "Mo": 3.63}, "method": "Learned potentials made this structure. NEP89 quenched the two films, and PET-MAD relaxed them, and then, with every mass set to 25 u, melted the middle of the stack at 5000 K, held it at 3200 K for 4.5 ps, cooled it to 1400 K in 9 ps and then to 100 K, and relaxed it. r²SCAN at 500 eV (PAW, Γ point, dipole correction) then relaxed it for up to 12 steps, towards 0.12 eV/Å. Atoms tagged 0 stayed where the potentials put them, and those tagged 2 moved as one body. The undoped stacks' and crystalline oxides' values were calculated beforehand in the DFT code, with the same PAW files. A threshold shift is the vacuum step of a blank, which is the same stack with a layer of HfO₂, less this stack's.", "check_against_measurements": "This method missed its check: for six elements, differences between mean shifts were 0.32 V off, where 0.25 was allowed and predicting no change gives 0.44. That supports a large change's direction, and not its size. The other quantities are unchecked. No measured shift was compared for Lu. No measured shift was compared for Mo.", "limits": "There is no silicon channel, gate metal or fixed charge, and the layer was put at the interface by hand. The potentials have no explicit long-range electrostatics. PET-MAD's energies favour large dipoles more than r²SCAN's do, so it probably exaggerates differences between layers. The slab's free faces can set its gap. The melt's height is fixed by an assumed volume for each oxide, which the added thickness mostly repeats.", "note": "This is one small glass. Its step scatters from glass to glass by 0.6 to 1.2 V, depending on the layer, so only the mean of many is a prediction. A state's shares are as the DFT code divides it among the atoms, and another division would give other shares.", "zero_of_the_shifts": "The blank only adds HfO₂ to HfO₂, which should shift nothing, yet its vacuum step lies 0.26 ± 0.05 V from that of the stack with no layer, for an unknown cause. So the zero of these shifts is unsure by about that much, and those from the blank were mostly more negative than the measured ones. This layer's mean shift is negative from the blank and positive from the stack with no layer, so the calculation doesn't show which way it moves a threshold.", "threshold_shift_of_all_cells_V": {"mean": -0.122, "standard_error": 0.081, "cells": 127, "mean_from_the_stack_with_no_layer": 0.147}, "r2SCAN": {"vacuum_step_hafnia_less_silica_eV": -2.125, "slab_gap_eV": 2.353, "highest_filled_state_shares": {"O": 0.92, "Si": 0.03, "Hf": 0.01, "Lu": 0.04, "Mo": 0.0}, "lowest_empty_state_shares": {"O": 0.37, "Si": 0.0, "Hf": 0.02, "Lu": 0.03, "Mo": 0.59}, "threshold_shift_V": 0.503, "largest_force_left_eV_per_angstrom": 0.107, "dopants": {"Lu": {"effective_coordination_number": 5.61, "oxygen_bond_angstrom": 2.221, "share_of_its_oxygens_on_Si": 0.19, "share_of_its_oxygens_on_Hf": 0.62}, "Mo": {"effective_coordination_number": 3.96, "oxygen_bond_angstrom": 1.781, "share_of_its_oxygens_on_Si": 0.12, "share_of_its_oxygens_on_Hf": 0.31}}, "Si_O_Si_bridges": 44, "oxygens_on_one_Si": 8, "O_O_bonds": 0}, "structure_from_the_learned_potentials": {"cell_angstrom": [10.5, 10.5, 30.0], "elements": "O Si O Si O O O Si Si Si Si O O O O O O O Si O O O O O O O O Si Si O O O Si Si Si Si O O O O O Si O Si Si O O Si O O O Si Si Si O O Si O O O O O O O O O O Si Si O O Si O O O O Hf O Hf O Hf O O O O O O O Hf O O O O Hf O Hf Hf Hf Hf Hf O O O O O O O O Hf Hf O O O O O O O O Hf Hf O O Hf O Hf O O Hf O Hf O Hf O O Hf O Hf O Hf Hf O Hf O O O O O O Lu Mo Mo Mo Lu O O O O O O O Lu O O O O O Mo Lu O O", "tags": "11100011011101111000110011011101001011001111000111100000000100000100000112211211111112122112122122112222121111211122211212222222211211212212112211111111111111111111111111", "positions_angstrom": [[8.608, 4.772, 12.177], [3.049, 2.146, 12.177], [7.423, 1.782, 12.792], [8.991, 2.382, 6.425], [5.299, 9.043, 7.324], [9.316, 6.219, 5.339], [1.914, 1.232, 12.876], [8.36, 0.817, 11.878], [4.609, 7.704, 7.907], [2.192, 4.894, 11.474], [7.137, 5.144, 12.751], [1.693, 10.382, 10.214], [9.418, 9.768, 7.686], [9.94, 1.207, 12.112], [7.04, 5.399, 9.755], [2.073, 7.857, 10.498], [4.52, 4.888, 9.623], [3.86, 3.095, 8.212], [1.38, 1.75, 6.784], [6.755, 5.609, 5.332], [2.715, 3.699, 12.411], [4.493, 7.63, 9.532], [10.026, 8.776, 5.338], [5.055, 3.831, 6.073], [6.272, 2.835, 9.581], [8.215, 1.242, 10.303], [8.08, 2.36, 7.779], [3.59, 7.462, 10.871], [9.748, 5.781, 11.573], [9.539, 7.197, 12.236], [10.437, 7.407, 7.537], [4.454, 1.802, 12.822], [5.292, 5.45, 6.005], [2.692, 6.386, 6.356], [2.652, 0.899, 9.459], [8.342, 5.941, 8.965], [4.251, 8.43, 12.018], [9.618, 5.668, 9.926], [0.071, 2.704, 6.697], [8.96, 0.892, 5.72], [2.025, 4.453, 9.902], [0.555, 0.36, 12.867], [0.731, 5.275, 11.966], [1.04, 9.04, 10.772], [9.948, 10.167, 6.188], [8.339, 5.241, 7.524], [8.464, 3.611, 5.506], [7.324, 1.691, 9.059], [8.139, 9.805, 12.291], [0.781, 9.353, 12.337], [4.114, 1.03, 18.026], [4.161, 2.634, 6.69], [5.199, 0.071, 7.839], [8.218, 5.172, 5.905], [0.951, 0.298, 6.186], [2.693, 2.35, 6.018], [10.4, 7.28, 5.906], [2.547, 5.174, 7.449], [3.906, 0.121, 8.817], [10.215, 8.732, 9.953], [8.208, 7.57, 8.806], [5.4, 6.366, 7.372], [3.919, 6.022, 5.322], [6.625, 0.3, 8.547], [1.715, 1.569, 8.347], [3.14, 1.931, 10.582], [4.995, 1.237, 6.713], [9.597, 8.398, 8.536], [3.162, 4.442, 8.777], [3.12, 7.67, 7.25], [1.366, 6.71, 5.504], [5.936, 4.31, 10.166], [4.063, 7.947, 19.174], [1.796, 9.802, 24.674], [1.797, 6.304, 24.678], [0.399, 5.944, 21.09], [2.094, 4.51, 20.836], [1.794, 2.802, 24.674], [2.622, 6.473, 18.548], [3.045, 6.255, 20.647], [2.273, 1.134, 20.781], [1.492, 8.059, 19.196], [6.085, 2.581, 20.951], [6.786, 6.685, 12.874], [6.51, 3.254, 17.441], [4.201, 4.554, 22.665], [3.634, 10.152, 20.357], [9.451, 4.56, 22.663], [2.947, 8.053, 24.25], [6.184, 9.02, 14.2], [6.253, 9.89, 21.006], [9.454, 8.052, 22.665], [4.382, 6.83, 14.568], [2.944, 1.053, 24.247], [6.722, 1.055, 22.861], [8.424, 7.874, 17.565], [0.361, 9.802, 23.145], [5.612, 6.304, 23.149], [2.778, 8.36, 20.803], [7.694, 8.35, 20.743], [9.448, 1.059, 22.662], [1.476, 4.554, 22.86], [9.487, 9.806, 24.613], [9.485, 2.807, 24.614], [3.539, 9.57, 14.609], [9.489, 6.304, 24.62], [5.039, 9.374, 16.912], [6.489, 1.008, 18.882], [10.46, 9.59, 19.359], [9.103, 5.63, 20.149], [6.726, 4.556, 22.859], [0.369, 3.226, 14.776], [0.838, 2.804, 21.069], [2.673, 1.688, 15.571], [4.197, 1.054, 22.664], [7.048, 6.304, 24.677], [4.238, 9.805, 24.622], [8.964, 3.744, 19.872], [4.265, 0.494, 16.082], [8.193, 1.055, 24.246], [3.264, 2.878, 20.299], [4.238, 6.302, 24.618], [8.197, 8.053, 24.249], [1.481, 8.054, 22.858], [2.944, 4.552, 24.248], [7.045, 2.806, 24.675], [6.728, 8.053, 22.86], [5.608, 2.805, 23.148], [7.047, 9.803, 24.675], [7.46, 1.113, 20.658], [8.89, 10.018, 20.663], [5.609, 9.803, 23.149], [8.894, 1.371, 19.008], [7.951, 0.85, 16.321], [0.358, 2.804, 23.145], [6.039, 6.062, 16.556], [8.195, 4.555, 24.248], [1.472, 1.053, 22.858], [5.979, 2.6, 13.738], [0.36, 6.305, 23.149], [4.12, 4.824, 18.007], [5.121, 9.696, 18.821], [4.203, 8.06, 22.667], [4.235, 2.804, 24.617], [9.036, 3.319, 17.069], [0.335, 1.616, 17.011], [9.311, 7.778, 19.631], [2.891, 6.552, 16.582], [8.211, 8.115, 13.498], [7.876, 2.0, 17.547], [4.399, 5.483, 16.286], [0.896, 1.735, 15.389], [5.006, 2.755, 19.01], [1.451, 4.773, 18.934], [3.339, 6.047, 11.614], [5.672, 1.551, 15.333], [1.094, 0.868, 19.256], [0.194, 0.255, 14.467], [8.673, 5.933, 18.07], [9.811, 9.245, 17.542], [7.926, 5.075, 16.222], [6.931, 8.568, 18.821], [6.018, 4.261, 11.841], [7.025, 4.365, 14.219], [7.462, 6.377, 20.992], [4.363, 4.145, 15.211], [4.627, 8.398, 13.847], [0.066, 2.84, 18.879], [8.39, 7.187, 15.662], [1.202, 9.731, 21.164]]}, "structure_after_r2SCAN": {"cell_angstrom": [10.5, 10.5, 30.0], "elements": "O Si O Si O O O Si Si Si Si O O O O O O O Si O O O O O O O O Si Si O O O Si Si Si Si O O O O O Si O Si Si O O Si O O O Si Si Si O O Si O O O O O O O O O O Si Si O O Si O O O O Hf O Hf O Hf O O O O O O O Hf O O O O Hf O Hf Hf Hf Hf Hf O O O O O O O O Hf Hf O O O O O O O O Hf Hf O O Hf O Hf O O Hf O Hf O Hf O O Hf O Hf O Hf Hf O Hf O O O O O O Lu Mo Mo Mo Lu O O O O O O O Lu O O O O O Mo Lu O O", "tags": "11100011011101111000110011011101001011001111000111100000000100000100000112211211111112122112122122112222121111211122211212222222211211212212112211111111111111111111111111", "positions_angstrom": [[8.642, 4.797, 12.138], [3.127, 2.169, 12.148], [7.489, 1.87, 12.742], [8.991, 2.382, 6.425], [5.299, 9.043, 7.324], [9.316, 6.219, 5.339], [1.978, 1.283, 12.868], [8.439, 0.901, 11.856], [4.609, 7.704, 7.907], [2.228, 4.904, 11.473], [7.186, 5.193, 12.719], [1.7, 10.412, 10.238], [9.418, 9.768, 7.686], [10.011, 1.334, 12.066], [7.046, 5.404, 9.756], [2.081, 7.904, 10.566], [4.525, 4.881, 9.625], [3.86, 3.095, 8.212], [1.38, 1.75, 6.784], [6.755, 5.609, 5.332], [2.806, 3.722, 12.393], [4.482, 7.635, 9.528], [10.026, 8.776, 5.338], [5.055, 3.831, 6.073], [6.286, 2.831, 9.603], [8.257, 1.24, 10.272], [8.08, 2.36, 7.779], [3.602, 7.491, 10.88], [9.799, 5.783, 11.54], [9.625, 7.21, 12.198], [10.437, 7.407, 7.537], [4.535, 1.809, 12.782], [5.292, 5.45, 6.005], [2.692, 6.386, 6.356], [2.658, 0.907, 9.456], [8.342, 5.941, 8.965], [4.309, 8.457, 12.0], [9.643, 5.677, 9.9], [0.071, 2.704, 6.697], [8.96, 0.892, 5.72], [2.034, 4.464, 9.906], [0.581, 0.46, 12.858], [0.762, 5.252, 11.973], [1.03, 9.08, 10.8], [9.948, 10.167, 6.188], [8.339, 5.241, 7.524], [8.464, 3.611, 5.506], [7.331, 1.689, 9.055], [8.28, 9.894, 12.316], [0.762, 9.435, 12.362], [4.268, 1.117, 17.938], [4.161, 2.634, 6.69], [5.199, 0.071, 7.839], [8.218, 5.172, 5.905], [0.951, 0.298, 6.186], [2.693, 2.35, 6.018], [10.4, 7.28, 5.906], [2.547, 5.174, 7.449], [3.906, 0.121, 8.817], [10.235, 8.745, 9.944], [8.208, 7.57, 8.806], [5.4, 6.366, 7.372], [3.919, 6.022, 5.322], [6.625, 0.3, 8.547], [1.715, 1.569, 8.347], [3.177, 1.947, 10.558], [4.995, 1.237, 6.713], [9.597, 8.398, 8.536], [3.162, 4.442, 8.777], [3.12, 7.67, 7.25], [1.366, 6.71, 5.504], [5.945, 4.314, 10.162], [4.139, 8.062, 19.084], [1.901, 9.927, 24.587], [1.902, 6.43, 24.591], [0.484, 6.048, 21.01], [2.201, 4.626, 20.74], [1.899, 2.927, 24.587], [2.717, 6.599, 18.448], [3.134, 6.376, 20.563], [2.375, 1.242, 20.696], [1.575, 8.185, 19.101], [6.201, 2.703, 20.872], [6.861, 6.741, 12.826], [6.672, 3.337, 17.369], [4.306, 4.68, 22.578], [3.727, 10.254, 20.296], [9.556, 4.685, 22.576], [3.052, 8.178, 24.163], [6.302, 9.067, 14.148], [6.36, 10.014, 20.939], [9.559, 8.177, 22.578], [4.53, 6.843, 14.532], [3.048, 1.178, 24.16], [6.827, 1.18, 22.774], [8.498, 7.93, 17.509], [0.466, 9.928, 23.058], [5.717, 6.429, 23.062], [2.849, 8.473, 20.707], [7.795, 8.457, 20.68], [9.552, 1.184, 22.575], [1.581, 4.68, 22.773], [9.592, 9.932, 24.526], [9.59, 2.932, 24.527], [3.663, 9.573, 14.593], [9.594, 6.429, 24.533], [5.241, 9.447, 16.87], [6.642, 1.111, 18.818], [10.532, 9.7, 19.268], [9.165, 5.696, 20.096], [6.831, 4.681, 22.772], [0.699, 3.425, 14.679], [0.946, 2.924, 20.988], [2.922, 1.763, 15.403], [4.302, 1.179, 22.577], [7.153, 6.429, 24.59], [4.343, 9.93, 24.535], [9.036, 3.796, 19.79], [4.444, 0.536, 16.002], [8.298, 1.18, 24.159], [3.36, 2.98, 20.202], [4.343, 6.427, 24.531], [8.302, 8.178, 24.161], [1.586, 8.179, 22.771], [3.048, 4.677, 24.161], [7.15, 2.931, 24.588], [6.833, 8.178, 22.773], [5.713, 2.93, 23.061], [7.152, 9.928, 24.588], [7.594, 1.25, 20.576], [8.981, 10.127, 20.604], [5.714, 9.928, 23.062], [9.077, 1.405, 18.882], [8.104, 0.881, 16.275], [0.463, 2.93, 23.058], [6.138, 6.11, 16.536], [8.3, 4.68, 24.161], [1.577, 1.179, 22.771], [6.035, 2.674, 13.684], [0.465, 6.43, 23.062], [4.21, 4.904, 17.967], [5.242, 9.804, 18.769], [4.308, 8.185, 22.58], [4.34, 2.929, 24.53], [9.202, 3.37, 16.934], [0.683, 1.859, 16.931], [9.405, 7.861, 19.58], [2.994, 6.61, 16.5], [8.315, 8.16, 13.474], [8.044, 2.068, 17.461], [4.507, 5.532, 16.225], [1.146, 1.903, 15.27], [5.133, 2.876, 18.915], [1.537, 4.888, 18.854], [3.36, 6.072, 11.612], [5.848, 1.6, 15.275], [1.202, 0.96, 19.182], [0.24, 0.455, 14.463], [8.736, 5.988, 18.038], [9.866, 9.317, 17.47], [8.017, 5.1, 16.174], [7.024, 8.642, 18.78], [6.04, 4.306, 11.844], [7.103, 4.43, 14.19], [7.531, 6.475, 20.926], [4.49, 4.177, 15.166], [4.747, 8.417, 13.808], [0.212, 2.951, 18.786], [8.482, 7.215, 15.62], [1.28, 9.846, 21.088]]}, "run_times": ["melt and quench of 2 cells with the learned potential PET-MAD, 64 runs (170 atoms): 2,502 to 6,261 s each on 4 vCPUs (AMD EPYC, Intel Xeon).", "r²SCAN relaxation, 128 runs (170 atoms): 121 to 1,230 s each on 16 vCPUs (AMD EPYC, Intel Xeon).", "HSE06 single point, 4 runs (170 atoms): 420 to 879 s each on 16 vCPUs (AMD EPYC)."]}